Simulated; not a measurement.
{"formula": "SrClF", "space_group": "P4/nmm", "property": "point defect", "of": {"defect": "O on F's site"}, "method": {"name": "HSE06 supercell at one k-point, with the atoms held where r²SCAN left them after a search in PBEsol, and corrected for its size", "program": "VASP 6.6.1, with our DFT code for the band gap and the permittivities, and pydefect 0.10.1 for the correction"}, "notes": ["Only the nearest neighbours are listed, so longer bonds may be left out.", "The remaining notes are on the crystal's structure and ground state.", "The gap of a halide in r²SCAN is typically 25 to 35% too narrow, by our tests."], "caution": "Some of these results are doubtful; see the notes after them.", "values": {"host_band_gap_eV": 7.37, "stable_charges": [2, 1, 0, -1], "transition_levels": [{"charges": "+2/+1", "above_valence_band_eV": 0.19, "below_conduction_band_eV": 7.17}, {"charges": "+1/0", "above_valence_band_eV": 2.15, "below_conduction_band_eV": 5.22}, {"charges": "0/-1", "above_valence_band_eV": 2.58, "below_conduction_band_eV": 4.78}]}, "structure": {"origin_choice": 2, "cell": {"a": 4.124, "c": 6.98}, "sites": [["Sr", "2c", 0.25, 0.25, 0.2002], ["Cl", "2c", 0.25, 0.25, 0.6453], ["F", "2a", 0.75, 0.25, 0]], "relaxed_in": "r²SCAN", "starting_structure": "a measured one from the Crystallography Open Database"}, "ground_state": {"method": "r²SCAN", "program": "our DFT code", "energy_above_hull_meV_per_atom": 0, "magnetic_order": "none"}, "notes_on_the_results": {"notes": ["Charges from +3 to −1 were calculated, in a supercell of 48 atoms whose images lie 10.8 Å apart. There, at one mean-value k-point, away from Γ, VASP relaxed 20 defect structures with PBEsol, and then, with r²SCAN, the best at each charge that the defect held. A relaxation stops, often at its first step in the second functional, once it is predicted to gain under 4 meV more in the first or 8 meV in the second, and that gain is counted. One that runs out of steps may have up to 50 meV left. The size correction (after Kumagai and Oba) uses a static permittivity of 8.1.", "VASP then ran HSE06 on four of the defect's structures and on the perfect cell, with the atoms held. Those are the states that were stable in r²SCAN or might become so, and the hybrid hasn't tested any other charge. The valence-band top is the perfect cell's highest level, moved by r²SCAN's step from its k-point to the true top, and the gap of 7.4 eV is HSE06's by our DFT code.", "As the Fermi level rises through the gap, the defect's charge goes from +2 to +1, then 0, then −1. (+2/+1) lies 0.19 eV above the valence-band top and 7.17 eV below the conduction-band bottom. (+1/0) lies 2.15 eV above the valence-band top and 5.22 eV below the conduction-band bottom. (0/−1) lies 2.58 eV above the valence-band top and 4.78 eV below the conduction-band bottom.", "Counting from the valence-band top, the study from r²SCAN's energies, in the same gap, has (+2/+1) at 0.33 eV; (+1/0) at 1.87 eV; (0/−1) at 2.55 eV.", "At a charge of −1, it has 4 Sr at 2.35 Å and 4 F at 2.99 Å, where F had 4 Sr at 2.49 Å and 4 F at 2.92 Å. At a charge of 0, with one unpaired electron and 89% of the atoms' spin on one O, it has 4 Sr at 2.48 to 2.66 Å, 4 F at 2.89 to 3.02 Å and 1 Cl at 2.98 Å, where F had 4 Sr at 2.49 Å and 4 F at 2.92 Å. At a charge of +1, it has 1 Cl at 1.67 Å, 3 Sr at 2.48 to 2.66 Å and 2 F at 2.68 Å, where F had 4 Sr at 2.49 Å and 4 F at 2.92 Å (of which 1 Sr is now 3.98 Å away and 2 F are now 3.66 Å away), and lies 1.3 Å off the site. At a charge of +2, with one unpaired electron and 77% of the atoms' spin on one O and one Cl, it has 1 Cl at 1.60 Å, 2 Sr at 2.50 to 2.61 Å and 2 F at 2.72 to 2.88 Å, where F had 4 Sr at 2.49 Å and 4 F at 2.92 Å (of which 2 Sr are now 3.41 to 4.49 Å away and 2 F are now 3.92 to 4.05 Å away), and lies 1.9 Å off the site.", "At a charge of +2, HSE06 leaves a force of 1.1 eV/Å, net of any in the perfect cell, on an atom, so that state might gain up to some tenths of an eV by relaxing.", "That near the valence-band top, and at so high a charge, (+2/+1) may not lie in the gap at all, given the error of the correction for the cell's size.", "In the study in r²SCAN, the last hole at a charge of +2 is bound hardly more deeply, if at all, than one that traps itself in the perfect crystal, which gains 1.19 eV with its self-interaction avoided. So it may belong or pass to the host, and that charge may not be stable. HSE06 often makes so wide a gap too narrow, by a few tenths of an eV or, in the widest, by over 2 eV, so levels may lie further from one edge or both than is given, and one just inside the true gap may be missed."], "on_the_method": {"known_error": "Only two deep acceptors' levels were checked, which were 0.06 and 0.13 eV deeper than measured."}}, "run_times": {"this_property": ["Our DFT code, r²SCAN single point (6 atoms, 72 k-points): 8 s on 4 vCPUs (Intel Xeon).", "Our DFT code, HSE06 single point (6 atoms, 75 k-points): 8 s on 16 vCPUs (Intel Xeon).", "Our DFT code, r²SCAN single point with band energies (6 atoms, 245 k-points, bands at 4 k-points): 9 s on 4 vCPUs (Intel Xeon).", "Our DFT code, r²SCAN DFPT Γ-point phonons, permittivity and Born charges with their ground state (6 atoms, 72 k-points, further k-points of its own for the field's response): 15 s on 4 vCPUs (AMD EPYC).", "pydefect, finite-size charge corrections, 24 runs: 2 to 4 s each on 4 vCPUs (AMD EPYC), summing to 62 s.", "Its runs, timed or not, include those on the perfect crystal, and the semilocal search for the defect's structures."]}}